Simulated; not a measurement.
{"formula": "Rb3Pb2PuS6", "space_group": "C2/m", "property": "refractive index and optical absorption", "method": {"name": "r²SCAN+rVV10 by independent particles, moved to HSE06's gap, without excitons, local fields, phonons or spin–orbit coupling", "program": "dft", "known_error": "We have no test on magnets, and in our tests on 54 other crystals with direct gaps over 1.2 eV, it missed the refractive index measured below the gap by 3% on average."}, "notes": ["Spin–orbit coupling, which is left out, splits a partly filled f shell, and may change the gap and this spectrum markedly.", "The onsets share the error of HSE06's gap. We have no test on such magnets, and in our tests on four magnetic dioxides of actinides HSE06 missed the measured gap by 0.3 eV on average.", "The remaining notes are on the crystal's structure and ground state.", "A partly filled 5f shell has several states in r²SCAN, and a calculation can end in one that is up to 0.1 eV per atom above the lowest, with another gap and another ranking of the magnetic orders.", "r²SCAN puts the filled 5f levels of plutonium too high and the empty ones too low, so the real gap may be much wider than r²SCAN's.", "r²SCAN+rVV10 can choose the wrong magnetic order, or give one to a crystal that really has none."], "caution": "Some of these results are doubtful; see the notes after them.", "values": {"refractive_index_at_long_wavelengths": 2.67, "electronic_permittivity": 7.11, "refractive_index_at_589_nm": 2.54, "refractive_index_at_589_nm_by_polarisation": {"at 27° from c": 2.43, "at 27° from b": 2.56, "nearly perpendicular to the bc plane": 2.62}, "birefringence_at_long_wavelengths": 0.462, "birefringence_at_589_nm": 0.183, "abbe_number": null, "onset_of_direct_absorption_at_1_per_μm_eV": 0.8, "onset_above_band_gap_eV": 0.2, "onset_of_direct_absorption_at_10_per_μm_eV": 1.59, "direct_absorption_at_589_nm_per_μm": 10, "efficiency_of_an_ideal_solar_cell_0.5_μm_thick_by_direct_absorption_percent": 15.9}, "structure": {"cell": {"a": 7.318, "b": 12.615, "c": 7.852, "beta": 107.9}, "sites": [["Rb", "2a", 0, 0, 0], ["Rb", "4g", 0, 0.3222, 0], ["Pb", "4h", 0, 0.1654, 0.5], ["Pu", "2d", 0, 0.5, 0.5], ["S", "4i", 0.268, 0, 0.7015], ["S", "8j", 0.2161, 0.349, 0.6968]], "relaxed_in": "r²SCAN+rVV10", "starting_structure": "a calculated one from the Alexandria database"}, "ground_state": {"method": "r²SCAN+rVV10", "program": "dft", "energy_above_hull_meV_per_atom": 3, "magnetic_order": "antiferromagnetic"}, "notes_on_the_results": {"notes": ["Every transition is moved up by 0.37 eV, which makes the least direct gap 0.74 eV, as in HSE06. The band gap in HSE06 is 0.60 eV, and without phonons nothing is absorbed between the two.", "The transition across r²SCAN+rVV10's least direct gap is forbidden or nearly so: its Kane energy 2|p|²/m is under 0.01 eV. No transition at that point up to 3.0 eV higher has a mean Kane energy of 1 eV.", "Some polarisation reaches 1 per μm at 0.76 eV, and at 1.65 eV all of them do, a spread of 0.89 eV. The first polarisation lies at 34° from b and the last perpendicular to the ab plane, 89° apart.", "Up to 8 eV, the mean ε₂, smoothed by 0.1 eV, has peaks of 3.0 at 1.6 eV and 8.6 at 5.9 eV.", "Light of 589 nm lies above the direct gap, so the index there is the real part of a complex one, which we haven't tested and which can change fast with the wavelength. The mean index doesn't rise from 656 nm to 486, where it is 2.59 and 2.47, so it has no Abbe number.", "Sunlight (AM1.5G) offers 62.4 mA/cm² above the band gap of 0.60 eV, of which a film 500 nm thick on a mirror, with no reflection at its front, absorbs 53.1 by direct transitions. With only the radiative loss of a perfect absorber with that gap, a film's efficiency would be 15.9%. That is as uncertain as the absorption near the edge.", "The shift exceeds the gap that it corrects, so the strength of the absorption near the edge is uncertain. Where that absorption is strong, the index is uncertain too, even at long wavelengths. In a magnet one shift for all transitions is crude, and those within an ion's own shell, which colour many such crystals, are missing. Its magnetic order, with its orbitals, has less symmetry than the given structure, and so adds to any difference between polarisations. Domains, or warmth, would average that part out. With Pb and Pu, spin–orbit coupling could lower the edge by anything from almost nothing to about 1.2 eV, and no value from this spectrum is corrected for that. If p, d or f levels of Pb and Pu form a band edge, spin–orbit coupling mixes them, which can brighten a weak or forbidden transition, though not one that parity forbids, and can shrink the spread between polarisations. r²SCAN+rVV10 misplaces the f levels of Pu, so the transitions from or to them are unreliable.", "The remaining notes are on the crystal's structure and ground state.", "The ground state's moments on plutonium are the spins alone, without the orbital moments that spin–orbit coupling brings. The real moments on plutonium, and their order, may be quite different, or they may vanish."]}, "run_times": {"this_property": ["HSE06 single point with band energies (24 atoms, 18 k-points, bands at 7 k-points, spin-polarised): 48 min on 32 vCPUs (Intel Xeon).", "PBEsol+U single point, with its SCF unconverged (24 atoms, 4 k-points, spin-polarised): 84 s on 4 vCPUs (Intel Xeon).", "PBEsol+U single point, 2 runs (24 atoms, 4 k-points, spin-polarised): 44 s to 3.6 min each on 4 vCPUs (Intel Xeon).", "PBEsol+U search for the lowest filling of the orbitals (24 atoms, 4 k-points, spin-polarised, light settings): 8.4 min on 4 vCPUs (Intel Xeon).", "HSE06 single point (24 atoms, 18 k-points, spin-polarised): 23 min on 32 vCPUs (Intel Xeon).", "r²SCAN+rVV10 single point with independent-particle optics (24 atoms, 90 k-points, 146 empty bands, k·p interpolation between the k-points, spin-polarised): 73 min on 32 vCPUs (Intel Xeon).", "r²SCAN+rVV10 single point with independent-particle optics (24 atoms, 90 k-points, 1 k-point for the optics, 55 empty bands, spin-polarised): 21 min on 16 vCPUs (Intel Xeon).", "Together these used 83 vCPU-hours."]}}